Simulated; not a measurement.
{"formula": "HfTiPdAu", "space_group": "P4mm", "property": "orbital make-up of the electronic states", "method": {"name": "r²SCAN, with Löwdin's projections of the states", "program": "our DFT code", "known_error": "In our tests on 61 crystals, our DFT code and VASP agreed within 0.05 eV on a centre and 1 point on a share nine times in ten, but another choice of orbitals often changes a share by 10 to 60% of itself, and typically moves a centre by 0.1 eV, or by 0.3 for an early metal's d and 0.7 for a metal's p."}, "notes": ["Our DFT code projects the states on free atoms' orbitals, made orthogonal by Löwdin's method, and our own script averages over energy, so counts and shares are approximate.", "A shell's centre is the mean energy of the middle 80% of its filled states, over all its element's atoms, and its marks are the means around their 10% and 90% points. Its count includes its share of the bonds, so a formally empty shell has one too.", "Energies are from the Fermi level, and states are counted down to −12 eV, or −17 for Hf 5d and Ti 3d. A shell may have gaps between its marks, so its centre is a mean and needn't be a level. Weight in a distant band can pull a mark far out, and the centre too.", "Densities of states are of both spins, and are converged to about 5%, except beside narrow peaks and in dips. Those at the Fermi level are averaged over about 0.1 eV, so beside a steep edge they take in its tail.", "The rest of the states lies in shells that aren't named, such as most elements' outer s, or in no orbital, as between the atoms. Most metals' empty p shells aren't projected on, so their neighbours' counts and shares take in part of that weight.", "These states are calculated without spin–orbit coupling, which would split Au 5d and Hf 5d."], "values": {"filled_shells": {"Hf 5d": {"electrons_per_atom": 3.0, "centre_eV": -1.9, "lower_mark_eV": -4.8, "upper_mark_eV": -0.4}, "Ti 3d": {"electrons_per_atom": 2.9, "centre_eV": -1.41, "lower_mark_eV": -5.0, "upper_mark_eV": -0.3}, "Pd 4d": {"electrons_per_atom": 9.3, "centre_eV": -3.33, "lower_mark_eV": -5.2, "upper_mark_eV": -1.9}, "Au 5d": {"electrons_per_atom": 9.6, "centre_eV": -5.14, "lower_mark_eV": -6.0, "upper_mark_eV": -3.1}}, "states_at_the_fermi_level_per_eV_per_atom": 0.53, "mean_states_per_eV_per_atom_in_ranges_from_the_fermi_level": {"−1.5 to 0 eV": 0.89, "−0.3 to 0 eV": 0.58, "0 to 0.3 eV": 0.53, "0 to 1.5 eV": 0.66}, "shares_at_the_fermi_level_percent": {"Ti 3d": 40, "Hf 5d": 25, "Pd 4d": 5, "Au 5d": 3, "the rest": 27}, "states_at_the_fermi_level_per_eV_per_atom_of_its_element": {"Hf 5d": 0.53, "Ti 3d": 0.85, "Pd 4d": 0.11, "Au 5d": 0.054}}, "structure": {"cell": {"a": 3.36, "c": 6.188}, "sites": [["Hf", "1a", 0, 0, 0], ["Ti", "1b", 0.5, 0.5, 0.2937], ["Pd", "1b", 0.5, 0.5, 0.7729], ["Au", "1a", 0, 0, 0.5089]], "relaxed_in": "r²SCAN", "starting_structure": "a calculated one from the Alexandria database"}, "ground_state": {"method": "r²SCAN", "program": "our DFT code", "energy_above_hull_meV_per_atom": 72, "magnetic_order": "none"}, "notes_on_the_results": {"notes": ["Within 1.5 eV of the Fermi level the density of states, per eV and atom and averaged over about 0.1 eV, is highest (1.86) at −0.60 eV. It stays above half of that from −0.93 to −0.43 eV. Within 1.5 eV of the Fermi level it is lowest (0.46) at +0.75 eV."]}, "run_times": {"this_property": ["Our DFT code, r²SCAN single point with density of states (4 atoms, 726 k-points, 4,400-point k-mesh for the density of states): 43 s on 4 vCPUs (AMD EPYC)."]}}